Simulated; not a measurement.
{"formula": "YAs", "space_group": "Fm-3m", "property": "dilute substitutional solute", "of": {"solute": "Sn"}, "method": {"name": "r²SCAN supercell, relaxed in a fixed cell and corrected for its strain", "program": "dft", "known_error": "In pure non-magnetic metals, plain r²SCAN missed 22 measured heats of solution by 0.13 eV on average and up to 0.5, 32 changes of volume by 0.6 Å³ and up to 3.8, with transition metals' the worst, and 18 bindings with a vacancy by 0.07 eV and up to 0.2, and all three heats at saturation were 0.3 to 0.7 eV too high; no compound was checked."}, "notes": ["One atom of Sn took the place of one of As or Y in a supercell of 54 atoms that repeats every 12.4 Å, and the atoms were relaxed in the fixed cell. Each of two unlike sites was calculated."], "caution": "Some of these results are doubtful; see the notes after them.", "structure": {"cell": {"a": 5.825}, "sites": [["Y", "4a", 0, 0, 0], ["As", "4b", 0.5, 0.5, 0.5]], "relaxed_in": "r²SCAN", "starting_structure": "a measured one from the Crystallography Open Database"}, "values": {"replaces": "As", "heat_of_solution_from_its_element_eV": -0.72, "chemical_potential_of_the_replaced_atom_for_that_heat_from_its_element_eV": -3.63, "heat_of_solution_at_saturation_eV": 0.98, "change_of_volume_Å3_per_solute_atom": 9.5, "strongest_binding_with_a_neighbouring_vacancy_eV": 0.12, "that_vacancy_is_of": "As"}, "ground_state": {"method": "r²SCAN", "program": "dft", "energy_above_hull_meV_per_atom": 0, "magnetic_order": "none"}, "notes_on_the_results": {"notes": ["Its heat of solution on As is −0.72 eV, counted from grey Sn (space group Fd-3m), so dissolving it gives off heat. That is for the growth of the host that favours the solute most, with a chemical potential, counted from the element at 0 K, of −3.63 eV for As, in equilibrium with elemental Y. The heat would be 1.12 eV on Y, in the growth that favours each. So those differences needn't be site preferences. The Sn prefers the site of As to that of Y by 5.47 eV where the host is grown poorest in As, and the site of Y to that of As by 1.79 eV where it is poorest in Y. At saturation the heat on As is 0.98 eV, with chemical potentials, counted from the elements at 0 K, of −0.21 eV for Sn and −2.14 eV for As, in equilibrium with solid YSn (structure by analogy). That heat depends on how stable solid YSn really is, for which only a predicted structure was used. The higher the heat at saturation, the less dissolves. r²SCAN puts grey tin about 0.1 eV too low beside the metal, which raises a heat that is counted from it.", "With the Sn on As, relaxing moves the nearest atoms: 6 Y by 0.09 Å outwards. The Sn stays on the site, and as nearest neighbours has 6 Y at 3.01 Å. By the cell's stress and the host's bulk modulus, each atom of Sn would swell the crystal by 9.5 Å³, or 39% of a mean atom's volume. For the fixed cell's strain, 0.01 eV has been taken off its energy there. This state has no moments, and no run started with one on the solute.", "On Y the Sn would change the volume by +2.9 Å³, and has 6 As at 2.91 Å.", "Its binding energy with a vacancy of As at 4.12 Å is 0.12 eV, so they attract. There the Sn, which is on As, moves 0.05 Å towards the empty site. That is counted from the solute and the vacancy in cells of their own, with every cell corrected for its strain. A lone vacancy takes 0.00 eV on As and 6.87 eV on Y, in the growth for which the heat of solution is given.", "With a vacancy of Y at 2.91 Å, the Sn moves over half way into the empty site, and the cell lies 2.28 eV under the two apart. That can part into other defects than those two, so it isn't counted as a binding, though it may be bound.", "A vacancy of As at 4.12 Å gains 0.12 eV beside the Sn, and alone takes only 0.00 eV in the growth for which the heat of solution is given. So by these energies the Sn would make its own vacancy, and dissolve more cheaply than the heat of solution says, which is for the lone atom.", "No site between the atoms was calculated. Each cell was relaxed again after the Sn, or a lone vacancy's neighbour, had been pushed 0.3 Å off its place, so that no symmetry could hold it. That gained no more than 0.02 eV. A lower form may still have been missed. Zero-point motion and the entropy of vibrations are left out."]}, "run_times": {"this_property": ["Choice of a supercell: 3 s on 16 vCPUs (AMD EPYC).", "r²SCAN single point, 3 runs (2 atoms, 15×15×15 k-mesh): 6 s each on 4 vCPUs (AMD EPYC), summing to 18 s.", "r²SCAN single point, 6 runs (5×5×5 k-mesh): from 38 s (54 atoms) to 1.8 min (53 atoms) on 16 vCPUs (AMD EPYC), summing to 5.9 min.", "r²SCAN relaxation in a fixed cell, 18 runs (16 k-points): from 13 s (54 atoms, 3 steps) to 90 s (53 atoms, 5 steps) on 16 vCPUs (AMD EPYC), summing to 13 min.", "Together these used 4.9 vCPU-hours.", "Its runs, timed or not, include those on the perfect crystal, but not any shared ones behind its elements' energies and its competing phases."]}}